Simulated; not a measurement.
{"formula": "AgAlTe2", "space_group": "I-42d", "property": "relaxed structure and ground state", "method": {"name": "RPBE", "program": "dft", "in_general": "The crystal is relaxed with density functional theory in a plane-wave PAW code, using RPBE, a GGA functional, with spin. DFT starts from a learned potential's guess (PET-MAD or PET-OMat) where that lies near the starting structure, and from the starting structure too where the guess goes far. A few collinear magnetic orders are tried wherever a moment survives, and the relaxation keeps the starting symmetry unless such an order lowers it. All this is at 0 K, for perfectly ordered crystals, without zero-point energy, spin–orbit coupling, a Hubbard U or long-range dispersion forces.", "caveats": ["Spin–orbit coupling, which is left out, may narrow this gap. In our tests on 257 tellurides, pooled over methods from PBE and r²SCAN to hybrids and G₀W₀, it took 0.2 eV off the gap in the median, and up to 0.6."]}, "structure": {"cell": {"a": 6.513, "c": 12.33}, "sites": [["Ag", "4a", 0, 0, 0], ["Al", "4b", 0, 0, 0.5], ["Te", "8d", 0.2742, 0.25, 0.125]], "relaxed_in": "RPBE", "starting_structure": "a measured one from the Crystallography Open Database", "before_relaxation": {"space_group": "I-42d", "cell": {"a": 6.296, "c": 11.83}, "sites": [["Ag", "4a", 0, 0, 0], ["Al", "4b", 0, 0, 0.5], ["Te", "8d", 0.26, 0.25, 0.125]]}}, "values": {"volume_Å3_per_atom": 32.69, "density_g_per_cm3": 4.95, "formation_energy_eV_per_atom": -0.383, "band_gap_eV": 1.06, "least_direct_gap_eV": 1.06, "magnetic_order": "none"}, "measured": ["Measured at an unlisted temperature: a = 6.296 Å and c = 11.830 Å (Hahn et al., Zeitschrift für anorganische und allgemeine Chemie, 1953; COD 1509169). The relaxed volume is 11.5% larger. In the measured cell, the relaxed fractional coordinates put every atom within 0.09 Å of its measured place."], "notes_on_the_results": {"notes": ["Relaxed AgAlTe₂: space group I-42d, 8 atoms in the primitive cell, 32.69 Å³ per atom, 4.95 g/cm³", "Neighbours: Ag has 4 Te at 2.87 Å [AgTe₄ tetrahedron, angles 107 to 115°]. Al has 4 Te at 2.68 Å [AlTe₄ tetrahedron]. Te has 2 Al at 2.68 Å and 2 Ag at 2.87 Å.", "Formation energy: −0.383 eV per atom, from fcc Ag (space group Fm-3m), fcc Al (space group Fm-3m) and trigonal Te (space group P3_121).", "Magnetism: no moments survive from a start with parallel spins.", "Band gap (RPBE): 1.06 eV, direct, at Γ. Spin–orbit coupling, which is left out, may narrow this gap. In our tests on 257 tellurides, pooled over methods from PBE and r²SCAN to hybrids and G₀W₀, it took 0.2 eV off the gap in the median, and up to 0.6."]}, "run_times": {"this_calculation": ["RPBE single point, 2 runs (8 atoms): 7 s (147 k-points) and 8 s (36 k-points, spin-polarised) on 4 vCPUs.", "RPBE relaxation (8 atoms, 36 k-points, 6 steps): 13 s on 4 vCPUs (Intel Xeon).", "RPBE single point with band energies, 2 runs (8 atoms, 32 k-points): 5 s (bands at 3 k-points) and 11 s (bands at 39 k-points) on 4 vCPUs (AMD EPYC).", "Together these used 2.9 vCPU-minutes."]}}